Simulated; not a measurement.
{"formula": "HgCd2Se2S", "space_group": "Cmc2_1", "property": "dielectric response", "method": {"name": "r²SCAN perturbation theory for the field, and r²SCAN+rVV10 finite displacements for the vibrations, at 0 K", "program": "dft", "known_error": "In our tests against measurements, in r²SCAN, electronic permittivities of main-group and closed-shell compounds were typically 4% too high (65 crystals), and static ones under 20 were 4% off (85, mostly measured at room temperature)."}, "notes": ["In our tests on crystals that have gaps under 1.5 eV and no Pb or Bi, the electronic permittivity was up to 40% off.", "The indices and the reflectance, at normal incidence, hold well below the gap and above the vibrations, and the polarisability is by Clausius and Mossotti's relation. A single permittivity is a mean over directions, and the single index and the reflectance follow from the mean electronic permittivity. The principal indices are listed lowest first, and the birefringence is their spread.", "Tensors have x along a and y in the plane of a and b, and a Born tensor is that of the atom at its site's listed position, with a row for each direction of the field.", "The listed frequencies are harmonic, at Γ and transverse, with each degenerate set given once. Stability away from Γ wasn't calculated.", "The static permittivity is for a cell that keeps its shape, so it leaves out any part from a piezoelectric strain.", "The values leave out spin–orbit coupling.", "The remaining notes are on the crystal's structure and ground state.", "Without spin–orbit coupling, a narrow gap in r²SCAN+rVV10 of a compound of Sb, Te, Hg or Tl can be too wide as well as too narrow."], "caution": "Some of these results are doubtful; see the notes after them.", "values": {"static_permittivity": 12.4, "electronic_permittivity": 7.28, "ionic_permittivity": 5.12, "refractive_index": 2.7, "principal_refractive_indices": [2.686, 2.692, 2.714], "birefringence": 0.027, "reflectance_below_the_gap": 0.211, "electronic_polarisability_Å3_per_formula_unit": 26.6, "static_permittivity_tensor": [[12.6, 0, 0], [0, 11.9, 0], [0, 0, 12.7]], "electronic_permittivity_tensor": [[7.22, 0, 0], [0, 7.25, 0], [0, 0, 7.36]], "born_charges_e": [{"site": "Hg", "mean": 2.67, "tensor": [[2.67, 0, 0], [0, 2.59, -0.13], [0, 0.1, 2.75]]}, {"site": "Cd", "mean": 2.24, "tensor": [[2.19, -0.15, -0.11], [0.08, 2.22, -0.07], [0.1, 0.06, 2.32]]}, {"site": "Se", "mean": -2.28, "tensor": [[-2.29, -0.02, 0.1], [-0.02, -2.23, 0.06], [0, -0.01, -2.33]]}, {"site": "S", "mean": -2.59, "tensor": [[-2.48, 0, 0], [0, -2.58, 0.15], [0, 0, -2.73]]}], "infrared_active_frequencies_cm-1": [25, 37, 38, 43, 48, 49, 52, 106, 110, 116, 116, 159, 159, 165, 170, 173, 181, 186, 187, 188, 239, 246, 267, 271, 276], "permittivity_that_each_adds": [0.01, 0.12, 0.2, 0.49, 0.01, 0.04, 0.0, 0.05, 0.05, 0.01, 0.04, 0.78, 0.99, 0.93, 0.46, 0.05, 0.1, 0.02, 0.02, 0.0, 0.27, 0.23, 0.0, 0.01, 0.21], "other_optical_frequencies_cm-1": [25, 47, 55, 110, 159, 176, 185, 270], "highest_polar_longitudinal_frequency_cm-1": 290}, "structure": {"cell": {"a": 12.792, "b": 7.381, "c": 6.971}, "sites": [["Hg", "4a", 0, 0.1589, 0], ["Cd", "8b", 0.162, 0.328, 0.4823], ["Se", "8b", 0.166, 0.3331, 0.8616], ["S", "4a", 0, 0.1644, 0.3664]], "relaxed_in": "r²SCAN+rVV10", "starting_structure": "a calculated one from the Alexandria database"}, "ground_state": {"method": "r²SCAN+rVV10", "program": "dft", "energy_above_hull_meV_per_atom": 29, "magnetic_order": "none"}, "notes_on_the_results": {"notes": ["The least direct gap is only 0.66 eV in r²SCAN, whose gaps are usually too narrow, so the electronic permittivity and the figures that follow from it may be too large. In our tests r²SCAN's ε∞ was 7% above measurement in GaAs, but 29% in Cu₂O, whose band edge has d states.", "Of the 5.12 that the ions add to the mean permittivity, 0.99 comes from the vibration at 159 cm⁻¹ (kinetic energy 67% Se and 26% Cd), 0.93 from that at 165 cm⁻¹ (62% Se and 33% Cd) and 0.78 from that at 159 cm⁻¹ (74% Se and 20% Cd). The lowest vibration that adds 0.1 or more is at 37 cm⁻¹ (67% Hg and 20% Cd), and adds 0.12. The polar vibrations' mean frequency, weighted by what each adds and taken over inverse squares, is 88 cm⁻¹.", "The lowest optical vibration's kinetic energy is 57% Hg, 22% Cd and 19% Se, and the highest one's 86% S and 10% Cd."]}, "run_times": {"this_property": ["r²SCAN+rVV10 finite-difference Γ-point phonons with their ground state (12 atoms, 120 k-points): 6.3 min on 16 vCPUs (AMD EPYC).", "r²SCAN DFPT permittivity and Born charges with their ground state (12 atoms, 120 k-points, further k-points of its own for the field's response): 2.1 min on 16 vCPUs (AMD EPYC).", "Together these used 2.3 vCPU-hours."]}}